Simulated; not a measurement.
{"formula": "Na4IrO5", "space_group": "I4", "property": "refractive index and optical absorption", "method": {"name": "r²SCAN by independent particles, moved to HSE06's gap, without excitons, local fields, phonons or spin–orbit coupling", "program": "dft", "known_error": "We have no test on magnets, and in our tests on 54 other crystals with direct gaps over 1.2 eV, it missed the refractive index measured below the gap by 3% on average."}, "notes": ["Spin–orbit coupling, which is left out, may change the gap and this spectrum.", "The onsets share the error of HSE06's gap. In our one test on a magnet of a 4d or 5d metal HSE06's gap was about 2 eV wider than the measured one, and in 44 magnetic insulators of 3d metals it missed by 0.7 eV on average.", "The remaining notes are on the crystal's structure and ground state.", "With spin–orbit coupling a gap in r²SCAN is usually too narrow, so it needn't be nearer the real one than the gap without.", "The magnetic orders were compared without spin–orbit coupling, which is strong on Ir, and can change which is lowest.", "r²SCAN can choose the wrong magnetic order, or give one to a crystal that really has none."], "caution": "Some of these results are doubtful; see the notes after them.", "values": {"refractive_index_at_long_wavelengths": 2.15, "electronic_permittivity": 4.62, "refractive_index_at_589_nm": 2.49, "refractive_index_at_589_nm_by_polarisation": {"across c": 2.67, "along c": 2.11}, "birefringence_at_long_wavelengths": 0.296, "birefringence_at_589_nm": 0.561, "abbe_number": null, "onset_of_direct_absorption_at_1_per_μm_eV": 2.16, "onset_above_band_gap_eV": 0.13, "onset_of_direct_absorption_at_10_per_μm_eV": 2.45, "direct_absorption_at_589_nm_per_μm": 0.18, "efficiency_of_an_ideal_solar_cell_0.5_μm_thick_by_direct_absorption_percent": 16.3}, "structure": {"cell": {"a": 7.214, "c": 4.71}, "sites": [["Na", "8c", 0.0968, 0.3016, 0], ["Ir", "2a", 0, 0, 0.4594], ["O", "2a", 0, 0, 0.0639], ["O", "8c", 0.0799, 0.2516, 0.506]], "relaxed_in": "r²SCAN", "starting_structure": "a calculated one from the Alexandria database"}, "ground_state": {"method": "r²SCAN", "program": "dft", "energy_above_hull_meV_per_atom": 75, "magnetic_order": "antiferromagnetic"}, "notes_on_the_results": {"notes": ["Every transition is moved up by 1.19 eV, which makes the least direct gap 2.08 eV, as in HSE06. The band gap in HSE06 is 2.04 eV, and without phonons nothing is absorbed between the two.", "The transition across r²SCAN's least direct gap is forbidden or nearly so: its Kane energy 2|p|²/m is under 0.01 eV. No transition at that point up to 3.0 eV higher has a mean Kane energy of 1 eV.", "Some polarisation reaches 1 per μm at 2.15 eV, and at 2.46 eV all of them do, a spread of 0.31 eV. By axis, it is first reached at 2.15 eV across c and 2.46 eV along c. In between, the strongest absorption falls back to 1.6 per μm, at 2.36 eV.", "Up to 9 eV, the mean ε₂, smoothed by 0.1 eV, has 5 peaks, of which the lowest in energy and the most prominent are 4.3 at 2.6 eV, 12 at 3.9 eV, 3.5 at 5.0 eV and 4.9 at 7.7 eV.", "Light of 589 nm lies above the direct gap, so the index there is the real part of a complex one, which we haven't tested and which can change fast with the wavelength. The mean index rises by 0.3211 from 656 to 486 nm, for an Abbe number of 4.7, which doesn't count, since the crystal absorbs at or near those wavelengths.", "Sunlight (AM1.5G) offers 13.8 mA/cm² above the band gap of 2.04 eV, of which a film 500 nm thick on a mirror, with no reflection at its front, absorbs 10.2. With only the radiative loss of a perfect absorber with that gap, a film's efficiency would be 16.3%. That is as uncertain as the absorption near the edge.", "The shift exceeds the gap that it corrects, so the strength of the absorption near the edge is uncertain. Where that absorption is strong, the index is uncertain too, even at long wavelengths. In a magnet one shift for all transitions is crude, and those within an ion's own shell, which colour many such crystals, are missing. If p, d or f levels of Ir form a band edge, spin–orbit coupling mixes them, which can brighten a weak or forbidden transition, though not one that parity forbids, and can shrink the spread between polarisations.", "The remaining notes are on the crystal's structure and ground state.", "The crystal lies 75 meV per atom above another structure of this formula, one built by analogy with a form of K₄UO₅, in space group P-1.", "Without a U, the gap in r²SCAN of a compound with moments on an open d shell can be several times too narrow."]}, "run_times": {"this_property": ["HSE06 single point with band energies (20 atoms, 45 k-points, bands at 7 k-points, spin-polarised): 70 s on 16 vCPUs (AMD EPYC).", "r²SCAN single point with independent-particle optics (20 atoms, 160 k-points, 80-point k-mesh for the optics, 149 bands, k·p interpolation between the k-points, spin-polarised): 50 s on 16 vCPUs (Intel Xeon).", "r²SCAN single point with independent-particle optics (20 atoms, 160 k-points, 1 k-point for the optics, 36 empty bands, spin-polarised): 26 s on 16 vCPUs (Intel Xeon).", "Together these used 39 vCPU-minutes."]}}